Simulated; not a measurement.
{"material": "amorphous SiO₂/largely crystalline HfO₂ with an oxide layer of 50% Cs and 50% Gd", "family": "dipole layers between amorphous silica and largely crystalline hafnia", "design": {"dopant": "Gd", "codopant": "Cs", "share": 50}, "added_cations_1e14_per_cm2": {"Cs": 3.63, "Gd": 3.63}, "method": "Learned potentials made this structure. NEP89 quenched the two films, and PET-MAD relaxed them, and then, with every mass set to 25 u, melted the middle of the stack at 5000 K, held it at 3200 K for 4.5 ps, cooled it to 1400 K in 9 ps and then to 100 K, and relaxed it. r²SCAN in VASP at 420 eV (PAW, Γ point, dipole correction) then relaxed it for up to 12 steps, towards 0.12 eV/Å. Atoms tagged 0 stayed where the potentials put them, and those tagged 2 moved as one body. A threshold shift is the vacuum step of a blank, which is the same stack with a layer of HfO₂, less this stack's. The learned potential is poor for open 4f shells, so it melted Y in place of Gd, and only the DFT relaxation tells the two apart. There Gd is trivalent, with its 4f electrons held in the core, so their levels are left out of the gap. Our DFT code has no PAW file of Eu, Gd or Yb with 4f in the core, so VASP calculated these cells. The undoped ones are our DFT code's.", "check_against_measurements": "This method missed its check: for six elements, differences between mean shifts were 0.32 V off, where 0.25 was allowed and predicting no change gives 0.44. That supports a large change's direction, and not its size. The other quantities are unchecked. No measured shift was compared for Cs. Measured with Gd alone, in other stacks: about −0.35 V from a cap of unknown dose, though +0.11 V without the gate's silicon overlayer (Caraveo-Frescas et al., Applied Physics Letters, 2012).", "limits": "There is no silicon channel, gate metal or fixed charge, and the layer was put at the interface by hand. The potentials have no explicit long-range electrostatics. PET-MAD's energies favour large dipoles more than r²SCAN's do, so it probably exaggerates differences between layers. The slab's free faces can set its gap. The melt's height is fixed by an assumed volume for each oxide, which the added thickness mostly repeats.", "note": "This is one small glass. Its step scatters from glass to glass by 0.6 to 1.2 V, depending on the layer, so only the mean of many is a prediction. A state's shares are of its weight inside VASP's PAW spheres, and another division would give other shares.", "zero_of_the_shifts": "The blank only adds HfO₂ to HfO₂, which should shift nothing, yet its vacuum step lies 0.26 ± 0.05 V from that of the stack with no layer, for an unknown cause. So the zero of these shifts is unsure by about that much, and those from the blank were mostly more negative than the measured ones.", "threshold_shift_of_all_cells_V": {"mean": -1.103, "standard_error": 0.09, "cells": 126, "mean_from_the_stack_with_no_layer": -0.842}, "r2SCAN": {"vacuum_step_hafnia_less_silica_eV": -0.476, "slab_gap_eV": 3.765, "highest_filled_state_shares": {"O": 0.95, "Si": 0.02, "Hf": 0.0, "Cs": 0.04, "Gd": 0.0}, "lowest_empty_state_shares": {"O": 0.24, "Si": 0.09, "Hf": 0.59, "Cs": 0.03, "Gd": 0.04}, "threshold_shift_V": -0.863, "largest_force_left_eV_per_angstrom": 0.601, "dopants": {"Cs": {"effective_coordination_number": 6.23, "oxygen_bond_angstrom": 3.068, "share_of_its_oxygens_on_Si": 0.85, "share_of_its_oxygens_on_Hf": 0.33}, "Gd": {"effective_coordination_number": 5.3, "oxygen_bond_angstrom": 2.283, "share_of_its_oxygens_on_Si": 0.63, "share_of_its_oxygens_on_Hf": 0.63}}, "Si_O_Si_bridges": 38, "oxygens_on_one_Si": 19, "O_O_bonds": 0}, "structure_from_the_learned_potentials": {"cell_angstrom": [10.5, 10.5, 30.0], "elements": "O Si O O O O Si O O O Si O O O Si O O Si O Si O Si O O O Si O Si Si O Si Si O O O O Si O O O O O Si O O O O O Si Si Si Si O O O O O O O O Si O O Si Si Si O O Si O Si O Hf O O O Hf Hf Hf O O O Hf Hf O O O Hf Hf O O Hf O O O O Hf O O Hf Hf Hf O O O O O O Hf O Hf O O O O O Hf O Hf Hf O Hf O Hf O O O O O O Hf O Hf O O O O O Hf Hf O O O O Cs Cs O O Gd O O Cs O O Cs O Gd Gd O Gd", "tags": "1010111101100101101110101000101111011100001000010010101001000001011011002222222111221221121211111221122211222111212121212121212122112212121112111111111111111111", "positions_angstrom": [[4.509, 8.164, 14.362], [9.276, 6.598, 8.933], [1.508, 9.772, 10.665], [2.996, 5.014, 5.216], [7.441, 0.312, 11.432], [8.127, 8.407, 12.083], [9.869, 2.697, 11.781], [6.263, 9.854, 13.551], [1.563, 6.036, 6.947], [8.886, 6.416, 10.476], [5.247, 9.592, 14.842], [9.256, 2.443, 7.5], [2.486, 1.594, 8.94], [0.901, 4.86, 14.564], [8.118, 1.306, 7.389], [5.77, 2.29, 10.634], [4.461, 2.786, 12.883], [5.619, 5.34, 8.487], [6.026, 4.786, 14.601], [2.723, 0.054, 10.162], [9.933, 6.57, 12.975], [3.418, 9.474, 7.47], [3.663, 0.865, 11.183], [8.483, 7.932, 8.414], [5.961, 8.944, 16.216], [4.455, 5.193, 5.918], [5.246, 6.572, 5.556], [1.819, 4.564, 6.283], [7.262, 1.822, 17.244], [4.248, 5.209, 7.576], [2.56, 7.74, 17.703], [1.642, 2.786, 9.849], [0.805, 0.672, 15.78], [0.635, 2.111, 10.882], [0.328, 7.123, 8.879], [7.425, 5.904, 12.543], [7.721, 9.866, 12.799], [3.014, 3.321, 10.595], [0.644, 3.569, 8.787], [4.739, 2.2, 7.633], [10.146, 8.079, 6.505], [4.772, 8.794, 6.894], [8.617, 6.874, 12.015], [6.522, 4.073, 7.968], [7.016, 1.912, 6.355], [3.622, 9.763, 9.072], [6.17, 6.789, 8.014], [10.327, 4.267, 12.063], [5.922, 2.996, 6.876], [5.887, 7.631, 6.641], [7.255, 1.624, 10.443], [8.675, 8.676, 6.989], [4.363, 0.407, 15.163], [8.685, 10.321, 7.038], [8.514, 2.606, 10.843], [0.257, 4.085, 6.18], [2.465, 3.141, 6.804], [8.863, 10.144, 13.84], [2.119, 8.528, 7.323], [7.323, 1.287, 8.804], [10.026, 3.853, 7.633], [3.101, 0.407, 6.737], [5.366, 3.873, 5.616], [7.412, 5.425, 14.11], [0.922, 7.451, 7.386], [10.182, 5.006, 13.518], [8.798, 4.558, 14.308], [9.201, 5.213, 8.034], [4.298, 2.389, 11.372], [5.255, 5.448, 10.002], [3.167, 1.871, 7.485], [7.318, 8.254, 6.151], [9.606, 2.512, 23.255], [8.252, 9.516, 24.715], [3.001, 6.012, 24.725], [8.251, 6.012, 24.717], [9.619, 6.011, 23.248], [6.95, 4.26, 24.354], [9.619, 9.514, 23.246], [5.184, 6.08, 17.207], [2.332, 6.317, 16.926], [9.397, 9.533, 21.185], [1.704, 7.762, 24.355], [6.956, 7.763, 24.346], [9.166, 8.26, 19.015], [8.193, 0.776, 22.765], [5.802, 2.514, 24.783], [10.455, 2.467, 18.928], [8.08, 7.901, 20.598], [2.943, 4.255, 22.774], [1.62, 5.958, 20.66], [1.697, 0.764, 24.362], [6.851, 0.848, 18.557], [4.063, 9.542, 20.94], [2.904, 9.03, 16.851], [1.354, 7.996, 18.78], [5.153, 5.949, 19.18], [0.549, 2.512, 24.784], [5.472, 4.26, 22.97], [2.019, 4.435, 16.223], [5.347, 2.657, 19.356], [4.367, 6.013, 23.252], [0.223, 4.26, 22.972], [5.811, 6.018, 24.775], [4.144, 0.964, 18.965], [1.015, 3.36, 17.434], [2.956, 7.765, 22.771], [5.471, 0.766, 22.97], [4.355, 2.514, 23.262], [6.827, 2.39, 20.705], [2.783, 0.753, 20.525], [6.499, 4.586, 19.652], [5.812, 9.511, 24.776], [6.876, 9.657, 20.693], [5.482, 7.764, 22.958], [1.536, 2.664, 20.313], [6.95, 0.765, 24.354], [9.441, 4.114, 19.164], [4.366, 9.514, 23.254], [0.138, 9.544, 19.49], [2.993, 2.515, 24.743], [2.6, 7.698, 20.69], [8.194, 4.254, 22.766], [8.197, 4.159, 20.66], [0.56, 6.016, 24.779], [1.555, 9.485, 20.94], [3.0, 9.516, 24.726], [9.375, 2.458, 21.133], [0.223, 0.767, 22.971], [2.942, 0.776, 22.776], [5.64, 7.029, 15.613], [4.169, 6.086, 21.084], [1.698, 4.26, 24.361], [8.243, 2.514, 24.734], [1.507, 0.546, 18.83], [0.234, 7.763, 22.962], [7.514, 6.783, 15.009], [8.206, 7.765, 22.761], [8.041, 0.778, 20.629], [2.661, 4.276, 20.709], [6.453, 7.445, 19.482], [0.559, 9.51, 24.778], [7.072, 1.383, 15.679], [8.864, 6.047, 21.103], [9.452, 6.149, 17.229], [1.328, 9.257, 13.572], [9.786, 2.064, 13.204], [3.9, 4.202, 19.102], [5.233, 2.61, 14.934], [3.759, 7.623, 18.904], [4.048, 2.488, 21.115], [2.529, 6.215, 10.893], [3.346, 3.07, 15.904], [8.838, 2.238, 17.269], [5.635, 8.205, 10.636], [6.041, 2.922, 17.416], [9.388, 1.299, 15.145], [2.594, 0.748, 16.765], [9.476, 0.69, 19.213], [5.443, 9.502, 19.097]]}, "structure_after_r2SCAN": {"cell_angstrom": [10.5, 10.5, 30.0], "elements": "O Si O O O O Si O O O Si O O O Si O O Si O Si O Si O O O Si O Si Si O Si Si O O O O Si O O O O O Si O O O O O Si Si Si Si O O O O O O O O Si O O Si Si Si O O Si O Si O Hf O O O Hf Hf Hf O O O Hf Hf O O O Hf Hf O O Hf O O O O Hf O O Hf Hf Hf O O O O O O Hf O Hf O O O O O Hf O Hf Hf O Hf O Hf O O O O O O Hf O Hf O O O O O Hf Hf O O O O Cs Cs O O Gd O O Cs O O Cs O Gd Gd O Gd", "tags": "1010111101100101101110101000101111011100001000010010101001000001011011002222222111221221121211111221122211222111212121212121212122112212121112111111111111111111", "positions_angstrom": [[4.138, 8.206, 14.082], [9.276, 6.598, 8.933], [1.538, 10.03, 10.73], [2.996, 5.014, 5.216], [7.288, 0.429, 11.398], [7.955, 8.51, 11.943], [9.903, 2.777, 11.742], [5.929, 9.835, 13.333], [1.563, 6.036, 6.947], [8.802, 6.428, 10.453], [4.808, 9.7, 14.555], [9.256, 2.443, 7.5], [2.486, 1.594, 8.94], [0.616, 4.994, 14.572], [8.118, 1.306, 7.389], [5.878, 2.526, 10.55], [4.33, 3.118, 12.611], [5.619, 5.34, 8.487], [5.633, 5.033, 14.402], [2.796, 0.171, 10.137], [9.663, 6.676, 12.984], [3.418, 9.474, 7.47], [3.825, 1.047, 11.014], [8.483, 7.932, 8.414], [5.42, 9.097, 16.01], [4.455, 5.193, 5.918], [5.246, 6.572, 5.556], [1.819, 4.564, 6.283], [6.67, 2.032, 16.938], [4.248, 5.209, 7.576], [1.941, 8.115, 17.301], [1.699, 2.882, 9.793], [0.111, 0.615, 15.838], [0.789, 2.323, 10.967], [0.328, 7.123, 8.879], [7.17, 6.058, 12.438], [7.44, 9.914, 12.7], [3.117, 3.487, 10.308], [0.644, 3.569, 8.787], [4.739, 2.2, 7.633], [10.146, 8.079, 6.505], [4.772, 8.794, 6.894], [8.422, 6.967, 11.933], [6.522, 4.073, 7.968], [7.016, 1.912, 6.355], [3.622, 9.763, 9.072], [6.17, 6.789, 8.014], [10.168, 4.368, 12.087], [5.922, 2.996, 6.876], [5.887, 7.631, 6.641], [7.28, 1.714, 10.393], [8.675, 8.676, 6.989], [3.922, 0.534, 14.758], [8.685, 10.321, 7.038], [8.606, 2.612, 10.746], [0.257, 4.085, 6.18], [2.465, 3.141, 6.804], [8.48, 10.234, 13.824], [2.119, 8.528, 7.323], [7.323, 1.287, 8.804], [10.026, 3.853, 7.633], [3.101, 0.407, 6.737], [5.366, 3.873, 5.616], [7.099, 5.578, 13.998], [0.922, 7.451, 7.386], [9.913, 5.116, 13.515], [8.458, 4.642, 14.193], [9.201, 5.213, 8.034], [4.359, 2.609, 11.129], [5.292, 5.407, 10.013], [3.167, 1.871, 7.485], [7.318, 8.254, 6.151], [8.763, 2.81, 22.784], [7.408, 9.814, 24.245], [2.157, 6.31, 24.255], [7.407, 6.309, 24.246], [8.775, 6.309, 22.778], [6.106, 4.557, 23.884], [8.775, 9.811, 22.776], [4.364, 6.178, 16.78], [1.673, 6.728, 16.534], [8.588, 9.817, 20.731], [0.861, 8.06, 23.885], [6.112, 8.06, 23.876], [8.428, 8.572, 18.572], [7.349, 1.074, 22.294], [4.958, 2.812, 24.313], [9.705, 2.782, 18.63], [7.314, 8.18, 20.121], [2.099, 4.552, 22.304], [0.838, 6.292, 20.115], [0.853, 1.062, 23.892], [6.241, 0.974, 18.133], [3.244, 9.822, 20.492], [2.56, 9.413, 16.595], [0.686, 8.439, 18.294], [4.364, 6.241, 18.774], [-0.295, 2.81, 24.314], [4.628, 4.558, 22.5], [1.716, 4.677, 16.295], [4.549, 2.978, 18.947], [3.523, 6.31, 22.782], [-0.621, 4.558, 22.502], [4.967, 6.315, 24.304], [3.432, 1.272, 18.551], [0.483, 3.604, 17.245], [2.112, 8.062, 22.3], [4.627, 1.064, 22.5], [3.511, 2.811, 22.791], [6.043, 2.63, 20.204], [2.038, 1.033, 20.125], [5.63, 4.838, 19.278], [4.968, 9.809, 24.306], [6.081, 9.881, 20.236], [4.638, 8.062, 22.488], [0.749, 2.972, 20.021], [6.106, 1.063, 23.883], [8.688, 4.443, 18.774], [3.522, 9.812, 22.784], [-0.617, 9.866, 19.061], [2.149, 2.813, 24.273], [1.809, 8.042, 20.253], [7.35, 4.551, 22.296], [7.388, 4.446, 20.204], [-0.284, 6.314, 24.309], [0.735, 9.761, 20.551], [2.157, 9.813, 24.256], [8.549, 2.753, 20.673], [-0.621, 1.064, 22.501], [2.098, 1.074, 22.305], [5.245, 7.155, 15.387], [3.365, 6.311, 20.632], [0.854, 4.557, 23.891], [7.4, 2.812, 24.264], [0.807, 0.868, 18.518], [-0.61, 8.061, 22.491], [7.175, 6.922, 14.924], [7.363, 8.062, 22.291], [7.24, 1.007, 20.168], [1.843, 4.608, 20.252], [5.726, 7.662, 18.961], [-0.285, 9.807, 24.307], [6.556, 1.558, 15.381], [8.043, 6.332, 20.649], [9.206, 6.488, 16.939], [0.891, 9.441, 13.433], [9.808, 2.042, 13.112], [2.996, 4.515, 18.511], [4.751, 2.774, 14.718], [3.047, 7.882, 18.549], [3.27, 2.841, 20.645], [3.065, 5.738, 12.289], [2.813, 3.209, 15.658], [8.201, 2.561, 17.004], [5.393, 8.155, 10.597], [5.417, 3.105, 17.074], [8.925, 1.521, 14.982], [2.016, 1.099, 16.514], [8.769, 0.988, 18.846], [4.716, 9.752, 18.532]]}, "run_times": ["melt and quench of 2 cells with the learned potential PET-MAD, 64 runs (160 atoms): 2,176 to 5,678 s each on 4 vCPUs (AMD EPYC, Intel Xeon).", "r²SCAN relaxation in VASP, 126 runs (160 atoms): 1,190 to 7,216 s each on 16 vCPUs (AMD EPYC, Intel Xeon).", "HSE06 single point in VASP, 4 runs (160 atoms): 1,273 to 1,780 s each on 16 vCPUs (AMD EPYC, Intel Xeon)."]}